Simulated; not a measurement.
{"formula": "ZrFeSi", "space_group": "P4/nmm", "property": "plasma frequency and Fermi velocity", "method": {"name": "r²SCAN", "program": "The DFT code and BoltzTraP2 26.3.1", "known_error": "In our tests on 28 metals, its plasma frequencies missed the measured ones by 13% in the median and were mostly too high, most of all in the magnets Fe and FeSn, at 1.7 and 2.6 times the measured."}, "notes": ["BoltzTraP2 interpolated the bands from 500 irreducible k-points. The sums over the Fermi surface are at 300 K, without spin–orbit coupling. The plasma frequency is Drude's, unscreened. All electrons are taken to have one mean free path λ, which isn't calculated. Correlations that make electrons heavier are left out.", "These are the figures of the magnetic order that is given, and can change much with that order.", "The remaining notes are on the crystal's structure and ground state.", "r²SCAN puts the magnetic metals Cr, Fe and Co too low in energy beside many of their compounds, so one that has been made can seem unstable, most of all where that element is among its competing phases.", "r²SCAN can give a metal moments that are too large, or that the real one lacks, and can choose the wrong order."], "caution": "The crystal's structure or ground state is in some doubt; see the notes after the results.", "structure": {"origin_choice": 2, "cell": {"a": 3.706, "c": 6.827}, "sites": [["Zr", "2c", 0.25, 0.25, 0.3485], ["Fe", "2a", 0.75, 0.25, 0], ["Si", "2c", 0.25, 0.25, 0.7639]], "relaxed_in": "r²SCAN", "starting_structure": "a calculated one from the Alexandria database"}, "values": {"plasma_frequency_eV": 3.55, "rms_fermi_velocity_1e5_m_per_s": 4.09, "resistivity_times_mean_free_path_1e-16_ohm_m2": 16.9, "lowest_plasma_frequency_eV": 3.37, "highest_plasma_frequency_eV": 3.63, "resistivity_times_mean_free_path_along_best_axis_1e-16_ohm_m2": 16.1, "resistivity_times_mean_free_path_along_worst_axis_1e-16_ohm_m2": 18.8, "spin_polarisation_of_current_percent": 38}, "ground_state": {"method": "r²SCAN", "program": "dft", "energy_above_hull_meV_per_atom": 5, "magnetic_order": "ferromagnetic"}, "notes_on_the_results": {"notes": ["The plasma frequency is 3.63 eV in the ab plane and 3.37 along c, with a root mean square of 3.55.", "The resistivity times λ is 16.1 × 10⁻¹⁶ Ω m² in the ab plane and 18.8 along c, with a harmonic mean of 16.9.", "The mean plasma frequency is 2.95 eV for the majority spin and 1.97 eV for the minority spin, which add in squares. In these sums the two spins have 0.25 and 0.20 states per eV and atom, with root-mean-square velocities of 4.57 and 3.41 × 10⁵ m/s. With one relaxation time, the current's spin polarisation is 38%, in favour of the majority spin.", "The remaining notes are on the crystal's structure and ground state.", "The crystal lies 5 meV per atom above another structure of this formula, one from the Materials Project in space group Pnma."]}, "run_times": {"this_property": ["r²SCAN single point with band energies (6 atoms, 968 k-points, bands at 90 k-points, spin-polarised): 19 s on 4 vCPUs (Intel Xeon).", "r²SCAN single point with band energies, 4 runs (6 atoms, 968 k-points, spin-polarised): from 9 s to 12 s (both of those: bands at 320 k-points) on 16 vCPUs, summing to 41 s.", "BoltzTraP2, band interpolation and Boltzmann transport, 3 runs (6 atoms, 9 bands): from 7 s (90 irreducible k-points) to 9 s (500 irreducible k-points) on 4 vCPUs (Intel Xeon), summing to 23 s.", "Together these used 14 vCPU-minutes."]}}